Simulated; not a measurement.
{"formula": "MnAuSb", "space_group": "F-43m", "property": "optical response and colour of a metal", "method": {"name": "r²SCAN", "program": "dft", "known_error": "In our tests on 21 metals, its reflectance near 633 nm missed the measured one by 4 percentage points in the median, but by 19 to 28 in copper, TiN and AuAl₂, and in an earlier test by 38 in VN."}, "notes": ["The spectrum is that of independent particles, without local fields or spin–orbit coupling. The free electrons' damping isn't calculated, but taken as 0.1 eV. The transitions between bands are smeared by 0.1 eV, and their lifetimes, which would smooth peaks and dips, are left out.", "A reflectance is a flat surface's at normal incidence, and the colour is that of its mirror reflection in daylight. They and ε are means over polarisations. The film is free-standing and has that mean ε, and the sunlight is AM1.5G. The sphere is far smaller than the wavelength, and a value for a range is a mean over photon energy. The dip is the lowest clear local minimum from 390 to 750 nm, and its place is only rough.", "r²SCAN puts the filled d bands of Au too high, so any transitions from them begin too low, in a true metal by some tenths of an eV. These are the figures of the magnetic order that is given, and can change much with that order. The plasma energy and colour can be far off if the moments are false.", "The lowest plasmon is taken as the first energy at which ε₁ rises through zero with an ε₂ under 2, or under 5 if that zero is sharp. The strongest peak of energy loss can lie far higher. Over 8 eV ε₁ often grazes zero, so the plasmon can be many eV wide, and another zero could have counted. Its energy hasn't been tested against measurement.", "The remaining notes are on the crystal's structure and ground state.", "A crystal with this formula and space group has been made, but this one began from another, predicted structure, and needn't have the same arrangement of atoms.", "r²SCAN can give a metal moments that are too large, or that the real one lacks, and can choose the wrong order.", "r²SCAN's large moments on Mn made several metals' volumes over 5% too large in our tests."], "values": {"unscreened_plasma_energy_of_free_electrons_eV": 6.12, "lowest_plasmon_eV": 13.56, "interband_onset_eV": null, "reflectance_percent": {"450 nm": 51, "550 nm": 63, "633 nm": 58, "650 nm": 58}, "permittivity_at_633_nm": {"ε1": -3.7, "ε2": 21}, "dip_in_reflectance": {"wavelength_nm": 690, "reflectance_percent": 57}, "interband_ε2": {"0.5 eV": 9.1, "0.75 eV": 25, "1 eV": 26, "1.25 eV": 22, "1.5 eV": 21, "2 eV": 21, "3 eV": 9.6, "5 eV": 6.1}, "plasmonic_quality_−ε1/ε2_at_633_nm": 0.18, "colour_CIELAB": {"L*": 82, "a*": -6, "b*": 8, "C*": 10}, "sunlight_absorbed_by_an_opaque_piece_percent": 37, "daylight_through_a_10_nm_film_percent": 24, "absorption_of_a_small_sphere_in_water_um2_per_um3": {"400 to 700 nm": 20, "700 to 1350 nm": 5.9}, "mean_interband_ε2_from_800_to_2500_nm": 22}, "structure": {"cell": {"a": 6.336}, "sites": [["Mn", "4a", 0, 0, 0], ["Au", "4c", 0.25, 0.25, 0.25], ["Sb", "4d", 0.75, 0.75, 0.75]], "relaxed_in": "r²SCAN", "starting_structure": "a calculated one from the Open Quantum Materials Database"}, "ground_state": {"method": "r²SCAN", "program": "dft", "energy_above_hull_meV_per_atom": 115, "magnetic_order": "ferromagnetic"}, "notes_on_the_results": {"notes": ["The mean ε₁ first rises through zero at 3.40 eV, but with an ε₂ of 8.2 that is too damped to count as a plasmon. The lowest zero that is sharp, or has little loss, is the plasmon at 13.56 eV.", "Up to 8 eV, the mean ε₂ of the transitions between bands has local peaks of 26 at 1.0 eV and 12 at 4.2 eV. It is already over 1 at 0.3 eV, the lowest energy that is looked at, so no onset is given. A clear window, in which it stays under 1 just above the plasmon, is looked for only where the plasmon lies under 5 eV.", "The absorption of a small sphere of it in water has no strong, clear peak between 0.5 and 5 eV, but rises to 80 μm² per μm³ by 5 eV. The sphere's plasmon needs ε₁ near −3.5 and a small ε₂.", "The remaining notes are on the crystal's structure and ground state.", "Another structure of this formula, a measured one (COD 1510238) in space group F-43m too but with its atoms arranged differently, lies 80 meV per atom below the crystal."]}, "run_times": {"this_property": ["r²SCAN single point with independent-particle optics (3 atoms, 16×16×16 k-mesh, 52 bands, k·p interpolation between the k-points, spin-polarised): 2.1 min on 4 vCPUs (Intel Xeon)."]}}